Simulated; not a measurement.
{"formula": "TcCl3", "space_group": "C2/m", "property": "relaxed structure and formation energy", "method": {"name": "r²SCAN+rVV10", "program": "dft", "known_error": "On layered crystals in our tests, it missed measured formation enthalpies by 0.08 eV per atom and volumes by 1.9% on average. Its competing phases and elements may have used one too. Put on one zero, their energies agreed within 0.13 meV per atom in nine of ten, but about one magnetic run in fifty ended in another state."}, "notes": ["A learned potential took the relaxation's first steps, and DFT finished it. No distortion of lower symmetry was looked for, except any that an order of spins or orbitals brings, so the crystal may be unstable against one.", "The hull is built from a list of measured and predicted phases of these elements, in the same method. Most of those were relaxed by a learned potential and then loosely by DFT, which in a few left the potential's cell as it was.", "In our tests the cohesive energies of 22 transition metals missed by 0.4 eV per atom on average, and a compound carries its elements' errors in proportion.", "The density takes Tc's mass number as 98.", "A label such as Cl1 counts that element's sites, in the structure's order.", "The formation energy is relative to hcp Tc and Cl₂ molecules.", "A real form can lie above another if it is made at high pressure or temperature. DFT can also misrank two forms, as r²SCAN puts rutile above anatase, and hcp Co above bcc.", "Technetium has no stable isotope, so this crystal is radioactive.", "Its gap is called direct or indirect in the zone of the magnetic cell, which is twice as large as the crystal's primitive cell and folds its bands.", "Without a U, the gap in r²SCAN+rVV10 of a compound with moments on an open d shell can be several times too narrow.", "r²SCAN+rVV10 can choose the wrong magnetic order, or give one to a crystal that really has none."], "caution": "Some of these results are doubtful; see the notes after them.", "values": {"formation_energy_eV_per_atom": -0.965, "energy_above_hull_meV_per_atom": 18, "cohesive_energy_eV_per_atom": 3.61, "band_gap_eV": 0.27, "gap_is_direct": false, "least_direct_gap_eV": 0.3, "density_g_per_cm3": 3.98, "volume_Å3_per_atom": 21.3, "magnetic_order": "antiferromagnetic", "kind_of_order_is_decided_in_this_method": false, "net_moment_μB_per_formula_unit": 0.0, "dimensions_of_bonding": 2, "is_polar": false, "nearest_neighbours_Å": {"Tc–Cl": 2.31}, "neighbours": {"Tc": "6 Cl (2 at 2.31, 2 at 2.42 and 2 at 2.45 Å) and 1 Tc at 2.70 Å [TcCl₆ octahedron, angles 82 to 109°]", "Cl1": "2 Tc at 2.31 Å (71° apart)", "Cl2": "2 Tc at 2.42 and 2.45 Å (98° apart)"}, "lowest_mixture_of_other_formulas": [{"formula": "TcCl4", "space_group": "Pbca", "share_of_atoms": 0.938, "formation_energy_eV_per_atom": -1.039, "structure_is_from": "the Materials Project"}, {"formula": "Tc", "share_of_atoms": 0.062}], "energy_above_that_mixture_meV_per_atom": 10}, "measured": ["Measured at 100 K: a = 5.986 Å, b = 9.725 Å, c = 6.194 Å and β = 108.69° (Poineau et al., Inorganic Chemistry, 2012; COD 4329156). The relaxed volume is 0.2% smaller. In the measured cell, the relaxed fractional coordinates put every atom within 0.07 Å of its measured place. One Tc atom's nearest Tc in the measured crystal lies at 2.86 Å, and in the relaxed one those two lie 2.70 Å apart. Either the calculation or the measurement may be at fault, since published coordinates are often much less sure than the cell.", "Measured: volume 21.35 Å³/atom (100 K, diffraction)."], "structure": {"cell": {"a": 6.027, "b": 9.573, "c": 6.208, "beta": 107.9}, "sites": [["Tc", "4g", 0, 0.1408, 0], ["Cl", "4i", 0.249, 0, 0.2695], ["Cl", "8j", 0.2349, 0.3306, 0.2201]], "relaxed_in": "r²SCAN+rVV10", "before_relaxation": {"source": "a measured one from the Crystallography Open Database", "space_group": "C2/m", "cell": {"a": 5.986, "b": 9.725, "c": 6.194, "beta": 108.69}, "sites": [["Tc", "4g", 0, 0.1471, 0], ["Cl", "4i", 0.2495, 0, 0.2624], ["Cl", "8j", 0.2409, 0.3309, 0.2247]]}}, "notes_on_the_results": {"notes": ["Through its 6 Cl, Tc shares edges with 3 Tc.", "The strongest bonds, judged by their lengths, form layers, and the shortest contact between those is Cl–Cl at 3.47 Å.", "The crystal lies 18 meV per atom above another structure of this formula, a measured one (COD 4103494) in space group R-3m. That structure has a formation energy of −0.983 eV per atom and 25.0 Å³ per atom, and is listed with 24 atoms in its primitive cell. On its own mesh of k-points, that structure's gap is 1.0 eV in r²SCAN+rVV10 (a full calculation may find another magnetic order, and a gap that differs by about 1 eV).", "The magnetic order is undecided, since the lowest states are too close to rank with confidence."]}, "run_times": {"relaxation_and_ground_state": ["r²SCAN+rVV10 single point, 2 runs (8 atoms): 7 s (180 k-points, light settings) and 10 s (63 k-points, spin-polarised) on 4 vCPUs (AMD EPYC).", "r²SCAN+rVV10 single point, 21 runs (spin-polarised): from 5 s (8 atoms, 192 k-points, light settings) to 26 s (32 atoms, 48 k-points, light settings) on 16 vCPUs, summing to 4.2 min.", "r²SCAN+rVV10 relaxation, 7 runs (spin-polarised): from 12 s (8 atoms, 5×5×5 k-mesh, 7 steps) to 76 s (16 atoms, 75 k-points, 19 steps) on 16 vCPUs (AMD EPYC), summing to 3.0 min.", "r²SCAN+rVV10 single point with band energies, 2 runs (16 atoms, 147 k-points, spin-polarised): 20 s (bands at 15 k-points) and 25 s (bands at 132 k-points) on 16 vCPUs (AMD EPYC).", "Together these used 2.2 vCPU-hours."]}}